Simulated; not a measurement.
{"formula": "ZnSn(BO3)2", "space_group": "R-3", "property": "effective masses", "method": {"name": "r²SCAN without spin–orbit coupling or phonons, as the bare bands' conductivity masses, averaged over each edge's carriers at 300 K", "program": "The DFT code and BoltzTraP2 26.3.1", "known_error": "In our tests against HSE06 with spin–orbit coupling, r²SCAN's mean masses were 8% off for the electrons of 12 semiconductors and 13% off for the holes of nine, which were mostly too light."}, "notes": ["A carrier's mass is the harmonic mean over directions.", "The distance to the next band is the least at one k-point, among the states within 0.1 eV of the edge.", "Coordinates of k are in the reciprocal axes of the conventional cell.", "The remaining notes are on the crystal's structure and ground state.", "The gap in r²SCAN is typically 20 to 30% too narrow, by our tests."], "structure": {"cell": {"a": 4.727, "c": 14.937}, "sites": [["Zn", "3a", 0, 0, 0], ["Sn", "3b", 0, 0, 0.5], ["B", "6c", 0, 0, 0.2484], ["O", "18f", 0.0047, 0.2935, 0.2483]], "relaxed_in": "r²SCAN", "starting_structure": "a calculated one, made by putting other elements into a structure from the Materials Project or the Crystallography Open Database and relaxing it with the learned potential PET-OMat"}, "values": {"electron_mass_mₑ": 0.54, "electron_masses_by_direction_mₑ": {"in the ab plane": 0.45, "along c": 0.92}, "electron_density_of_states_mass_mₑ": 0.56, "effective_density_of_conduction_states_at_300_K_per_cm3": 1.1e+19, "conduction_bottom_at": "Γ", "distance_to_the_next_conduction_band_eV": 3.16, "hole_mass_mₑ": 1.8, "hole_masses_by_direction_mₑ": {"in the ab plane": 1.4, "along c": 4.0}, "hole_density_of_states_mass_mₑ": 6.6, "effective_density_of_valence_states_at_300_K_per_cm3": 4.2e+20, "valence_top_at": "zone-boundary point k = (0, 0.5, 1)", "distance_to_the_next_valence_band_eV": 0.23}, "ground_state": {"method": "r²SCAN", "program": "dft", "energy_above_hull_meV_per_atom": 12, "magnetic_order": "none"}, "run_times": {"this_property": ["r²SCAN single point with band energies (10 atoms, 100 k-points, bands at 114 k-points): 10 s on 4 vCPUs (AMD EPYC).", "r²SCAN single point with band energies, 4 runs (10 atoms, 100 k-points): from 5 s (bands at 320 k-points) to 11 s (bands at 302 k-points) on 16 vCPUs (AMD EPYC), summing to 31 s.", "BoltzTraP2, band interpolation and Boltzmann transport (10 atoms, 5 bands, 650 irreducible k-points): 16 s on 4 vCPUs (AMD EPYC).", "Together these used 10 vCPU-minutes."]}}